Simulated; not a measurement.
{"material": "amorphous HfAl₂O₅", "defect": "As in place of Al", "method": "These results are calculated by density functional theory, in the hybrid HSE06 unless a key names another functional. The film is modelled by 6 periodic cells, with no surface, which were chosen from 8 for a low energy and a wide gap. First the learned potential PET-MAD-S 1.6 quenched them from the melt at about 70 K/ps, with springs to keep hot anions from pairing. r²SCAN then aged each by keeping whichever of over 100 local disturbances lowered it, and r²SCAN+rVV10 relaxed it to zero stress. Plain r²SCAN then relaxed its atoms once more. Each site is a random Al atom of a cell. The film only relaxes about the defect, and isn't melted or annealed with it, so an impurity that was there during growth may be bonded otherwise. Our plane-wave PAW DFT code relaxed each charge at fixed volume and spin, first in r²SCAN (500 eV) from distorted starts and from the neighbouring charges' structures, and then in HSE06 (450 eV) from the best of those, at the k-point (¼, ¼, ¼), with Γ too for the band edges. Spin–orbit coupling and zero-point motion are left out. Charged cells have Kumagai and Oba's correction, and vertical levels that of Gake et al., both in our own code, with the film's dielectric constants from perturbation theory in r²SCAN, at Γ in one to three of its cells.", "known_error": "In our tests, mostly on vacancies, H and main-group guests in oxides and nitrides, a site's thermodynamic level in HSE06 moved by 0.05 eV in VASP at the same structures (root mean square), by 0.2 in a cell four times as large, and by 0.2 with 60% more starts, which moved a mean of six sites by 0.1. Most hardly moved, and a few by 1 eV or more. Those starts moved HSE06's vertical levels by 0.4 eV, and formation energies in both HSE06 and r²SCAN by 0.2, apart from two sites in Si₃N₄. Where we compared them, HSE06's gaps of such cells lay from about 1.5 eV under measured ones (SiO₂ and AlN) to about 1 over (Nb₂O₅), so whether a level near an edge is in a real film's gap isn't settled.", "check_against_measurements": "In HSE06, eleven vertical levels in amorphous oxides were 0.9 eV from measured absorption, photoemission and detrapping energies (root mean square), which misses our bar of 0.6, though an absorption also has the attraction that these leave out. The error in a change was 1.2 eV, against 2.1 for predicting none. HSE06's thermodynamic levels in two silicate glasses failed against redox potentials in melts: under 80% of pairs were in order, and changes were worse than predicting none. A melt compensates each charge and these cells don't, and the errors follow the defect's charge, by about 1 eV for each unit.", "definitions": "A level is the Fermi level at which two relaxed charges are equal in energy, whatever barrier lies between them. A vertical level keeps the atoms of its first charge, and has no attraction between electron and hole. Each method's edges are its own highest filled and lowest empty levels of the same cell with nothing added. They can be tail states, and they and the film's own traps can lie on the miscoordinated atoms that a fast quench leaves. U is the level at which a charge gains an electron less that at which it loses one. It is given only at sites where every carrier is on or beside the defect, and the spin on the As changes in both steps with no bond between anions made or broken, so its mean needn't be the difference of the mean levels. A carrier counts as spread if under about half of it lies in a sphere of 15 atoms' volume. So small a cell can't hold a shallow, hydrogen-like state. A state with no unpaired electron is spin-restricted. Each method has its own state of each charge, which is the lowest that it found, except that one with a spread carrier has to be 0.7 eV lower to count, and one with a carrier trapped elsewhere 0.5 eV. Charges that weren't tried can be lower, as the film itself can trap further carriers. A bond is any contact within 0.45 Å of the covalent radii's sum that no third atom bridges at over 80°. Formation energies have the Fermi level at the method's own valence edge, and exchange atoms with black As and fcc Al. They leave out what the glass itself gained, where undoing the defect shows a gain. If the As held all the change, its formal valence would be the charge plus 3. An atom's spin or share is that in its Voronoi cell.", "charges_tried": ["+2", "+1", "0", "−1"], "site": "5 of 6", "place_angstrom": [4.25, 2.27, 3.97], "bonds_of_the_Al_that_was_there_in_r2scan": "O at 1.70, O at 1.75, O at 1.76, O at 1.81 Å", "the_host_cells_atoms_by_number_of_bonds_in_r2scan": {"Al": {"4": 15, "5": 12, "6": 1}, "Hf": {"5": 1, "6": 10, "7": 3}, "O": {"2": 6, "3": 56, "4": 8}}, "structure_before_relaxing_made_from_the_r2scan_host": {"lattice_angstrom": [[10.618, 0.159, -0.004], [0.159, 11.308, 0.23], [-0.005, 0.229, 10.898]], "positions_angstrom": {"Al1": [0.99, 9.96, 5.15], "Al2": [2.52, 11.26, 3.13], "Al3": [4.6, 9.72, 4.42], "Al4": [9.24, 10.96, 9.61], "Al5": [3.45, 5.4, 7.94], "Al6": [0.37, 10.29, 1.71], "Al7": [7.95, 9.86, 1.03], "Al8": [1.33, 5.86, 6.26], "Al9": [2.02, 4.98, 10.68], "Al10": [8.77, 0.58, 6.3], "Al11": [4.76, 6.37, 10.6], "Al12": [8.96, 1.45, 0.62], "Al13": [5.3, 5.09, 2.77], "Al14": [1.32, 0.73, 10.4], "Al15": [6.18, 1.04, 2.01], "Al16": [0.28, 8.64, 10.12], "Al17": [4.34, 3.21, 1.13], "Al18": [1.11, 1.17, 5.49], "Al19": [1.08, 3.37, 8.15], "Al20": [9.32, 8.65, 3.55], "Al21": [3.36, 9.65, 9.55], "Al22": [10.14, 5.83, 8.77], "Al23": [3.46, 7.29, 4.1], "Al24": [6.49, 0.38, 4.96], "Al25": [2.28, 7.64, 0.85], "Al26": [2.99, 8.5, 6.92], "Al27": [2.62, 1.19, 8.22], "Hf28": [7.99, 7.47, 10.2], "Hf29": [9.93, 8.75, 7.07], "Hf30": [6.82, 5.94, 7.63], "Hf31": [9.13, 1.92, 3.62], "Hf32": [6.51, 9.34, 7.4], "Hf33": [1.32, 2.82, 2.35], "Hf34": [6.52, 7.05, 4.59], "Hf35": [5.72, 0.67, 9.84], "Hf36": [5.57, 2.73, 7.17], "Hf37": [8.48, 2.88, 8.6], "Hf38": [5.12, 9.12, 1.51], "Hf39": [1.18, 5.87, 3.1], "Hf40": [9.1, 4.32, 5.71], "Hf41": [8.8, 5.41, 2.33], "O42": [9.84, 7.03, 2.91], "O43": [-0.4, 8.75, 5.03], "O44": [10.76, 5.18, 5.09], "O45": [4.16, 9.29, 8.01], "O46": [4.97, 4.94, 0.99], "O47": [6.89, 5.74, 3.03], "O48": [3.45, 5.52, 9.72], "O49": [10.42, 11.64, 10.9], "O50": [6.49, 10.65, 1.79], "O51": [8.18, 5.79, 0.59], "O52": [8.33, 10.14, 6.82], "O53": [2.52, 7.51, 2.63], "O54": [5.89, 7.5, 6.52], "O55": [1.64, 2.17, 9.41], "O56": [6.76, 1.24, 6.45], "O57": [10.59, 6.75, 7.27], "O58": [5.05, 4.78, 7.62], "O59": [10.23, 1.65, 1.87], "O60": [4.64, 5.96, 4.13], "O61": [2.31, 4.28, 3.22], "O62": [3.49, 8.68, 5.24], "O63": [6.07, 6.77, 9.51], "O64": [2.81, 6.82, 7.22], "O65": [4.97, 3.37, 2.82], "O66": [10.62, 11.42, 5.97], "O67": [7.7, 8.43, 4.06], "O68": [5.77, 10.23, 5.6], "O69": [8.99, 0.97, 8.14], "O70": [7.84, 5.96, 5.76], "O71": [7.95, 7.96, 8.06], "O72": [8.13, 0.37, 4.42], "O73": [9.1, 2.97, 10.39], "O74": [4.14, 7.57, 0.55], "O75": [10.39, 9.83, 8.73], "O76": [0.83, 8.78, 0.91], "O77": [2.26, -0.05, 4.84], "O78": [2.14, 8.4, 9.92], "O79": [8.38, 5.52, 8.87], "O80": [8.55, 3.84, 3.77], "O81": [9.14, 2.3, 5.74], "O82": [1.06, 10.2, 3.36], "O83": [5.16, 8.28, 3.45], "O84": [6.88, 8.38, 0.8], "O85": [0.81, 4.68, 9.48], "O86": [9.29, 9.92, 2.24], "O87": [1.63, 1.9, 6.98], "O88": [1.64, 6.0, 0.91], "O89": [4.33, 1.43, 8.38], "O90": [7.76, 1.75, 1.97], "O91": [5.18, 1.71, 0.68], "O92": [10.57, 4.48, 2.12], "O93": [4.48, 10.43, 10.74], "O94": [1.75, 0.12, 1.15], "O95": [4.0, 10.35, 2.89], "O96": [7.82, 0.41, 10.65], "O97": [10.08, 7.26, 9.83], "O98": [0.55, 2.11, 4.11], "O99": [2.31, 11.07, 9.36], "O100": [10.04, 3.94, 7.63], "O101": [2.12, 4.47, 7.22], "O102": [8.93, 9.39, 10.57], "O103": [7.35, 3.9, 7.08], "O104": [2.63, 3.32, 0.68], "O105": [5.53, 1.03, 3.66], "O106": [4.38, 2.61, 5.63], "O107": [2.01, 6.57, 4.81], "O108": [2.95, 1.66, 2.95], "O109": [6.58, 10.49, 9.0], "O110": [6.56, 2.34, 9.05], "O111": [1.36, 9.09, 6.71], "As112": [4.25, 2.27, 3.97]}}, "gap_in_hse06_ev": 5.74, "gap_in_r2scan_ev": 4.64, "levels": [{"charges": "+2/+1", "above_valence_edge_in_hse06_ev": 2.72, "below_conduction_edge_in_hse06_ev": 3.02, "above_valence_edge_in_r2scan_ev": 1.72}, {"charges": "+1/0", "above_valence_edge_in_hse06_ev": 1.44, "below_conduction_edge_in_hse06_ev": 4.3, "above_valence_edge_in_r2scan_ev": 0.63}, {"charges": "0/−1", "above_valence_edge_in_hse06_ev": 4.14, "below_conduction_edge_in_hse06_ev": 1.6, "above_valence_edge_in_r2scan_ev": 3.27}, {"charges": "+2/0", "above_valence_edge_in_hse06_ev": 2.08, "below_conduction_edge_in_hse06_ev": 3.66, "above_valence_edge_in_r2scan_ev": 1.18}], "vertical_levels": [{"from_charge": "+2", "to_charge": "+1", "above_valence_edge_in_hse06_ev": 5.3, "below_conduction_edge_in_hse06_ev": 0.44}, {"from_charge": "+1", "to_charge": "+2", "above_valence_edge_in_hse06_ev": 0.25, "below_conduction_edge_in_hse06_ev": 5.49}, {"from_charge": "+1", "to_charge": "0", "above_valence_edge_in_hse06_ev": 3.65, "below_conduction_edge_in_hse06_ev": 2.09}, {"from_charge": "0", "to_charge": "+1", "above_valence_edge_in_hse06_ev": 0.02, "below_conduction_edge_in_hse06_ev": 5.72}, {"from_charge": "0", "to_charge": "−1", "above_valence_edge_in_hse06_ev": 6.27, "below_conduction_edge_in_hse06_ev": -0.53, "notes_on_hse06": ["Here it lies within the conduction band."]}, {"from_charge": "−1", "to_charge": "0", "above_valence_edge_in_hse06_ev": 1.97, "below_conduction_edge_in_hse06_ev": 3.77}], "u_by_charge_in_hse06_ev": {"+1": -1.28, "0": 2.7}, "states_in_hse06": [{"charge": "+2", "unpaired_electrons": 0, "lowest_of_the_charges_tried_at_fermi_levels": "below 2.08 eV", "formation_energy_in_r2scan_ev": 2.72, "correction_included_in_hse06_ev": 0.8, "bonds_of_the_added_As": "O at 1.63, O at 1.69, O at 1.70, O at 1.74 Å", "unpaired_electrons_tried_in_either_method": [0], "starts": {"HSE06": 1, "r²SCAN": 14}, "largest_force_ev_per_angstrom": 0.023, "relaxed_positions_of_atoms_that_moved_over_0.15_angstrom": {"Al3": [4.67, 9.94, 4.31], "Al6": [0.15, 10.14, 1.67], "Al12": [8.68, 1.56, 0.7], "Al13": [5.42, 5.19, 2.67], "Al15": [5.99, 0.91, 2.08], "Hf33": [1.16, 2.6, 2.18], "O49": [10.54, 11.51, 10.97], "O50": [6.37, 10.69, 1.45], "O56": [6.57, 1.32, 6.35], "O59": [10.02, 1.74, 1.84], "O60": [4.64, 6.02, 3.97], "O61": [2.38, 4.1, 3.53], "O62": [3.53, 8.81, 5.15], "O68": [5.79, 10.11, 5.72], "O73": [8.96, 3.04, 10.47], "O82": [0.96, 10.31, 3.22], "O86": [9.14, 9.82, 2.23], "O90": [7.55, 1.7, 2.1], "O92": [10.71, 4.47, 2.19], "O94": [1.8, 0.72, 1.24], "O95": [3.82, 10.25, 2.72], "O105": [5.39, 0.43, 3.64], "O106": [4.2, 2.88, 5.51], "O108": [3.02, 1.76, 3.07], "As112": [3.63, 3.06, 3.99]}}, {"charge": "+1", "unpaired_electrons": 1, "carriers": "on or beside the defect", "formation_energy_in_r2scan_ev": 4.44, "correction_included_in_hse06_ev": 0.27, "bonds_of_the_added_As": "O at 1.76, O at 1.78, O at 1.80, O at 1.91 Å", "atoms_with_most_spin": [{"atom": "As112", "spin": 0.36}, {"atom": "O106", "spin": 0.24, "from_the_added_atom_angstrom": 1.8, "bonds": "As at 1.76, Hf at 2.07 Å"}, {"atom": "O61", "spin": 0.23, "from_the_added_atom_angstrom": 1.9, "bonds": "As at 1.91, Hf at 2.06, Hf at 2.20 Å"}], "unpaired_electrons_tried_in_either_method": [1], "starts": {"HSE06": 1, "r²SCAN": 17}, "largest_force_ev_per_angstrom": 0.03, "relaxed_positions_of_atoms_that_moved_over_0.15_angstrom": {"Al3": [4.69, 9.95, 4.3], "Al6": [0.17, 10.17, 1.67], "Al12": [8.66, 1.58, 0.72], "Al15": [5.97, 0.92, 2.09], "Hf33": [1.17, 2.64, 2.16], "O49": [10.59, 11.49, 10.95], "O50": [6.36, 10.71, 1.42], "O59": [10.01, 1.68, 1.85], "O62": [3.54, 8.82, 5.14], "O65": [4.84, 3.44, 3.0], "O67": [7.74, 8.42, 4.21], "O68": [5.77, 10.14, 5.76], "O73": [8.99, 3.05, 10.49], "O82": [0.98, 10.34, 3.21], "O83": [5.25, 8.41, 3.41], "O86": [9.15, 9.83, 2.23], "O90": [7.53, 1.73, 2.1], "O94": [1.81, 0.74, 1.22], "O95": [3.81, 10.26, 2.72], "O105": [5.41, 0.37, 3.64], "O106": [4.6, 2.48, 5.46], "O108": [3.01, 1.81, 3.06], "As112": [3.54, 3.07, 4.19]}}, {"charge": "0", "unpaired_electrons": 0, "carriers": "on or beside the defect", "lowest_of_the_charges_tried_at_fermi_levels": "above 2.08 eV and below 4.14 eV", "formation_energy_in_r2scan_ev": 5.07, "bonds_of_the_added_As": "O at 1.83, O at 1.83, O at 1.92, O at 2.19 Å", "unpaired_electrons_tried_in_either_method": [0, 2], "starts": {"HSE06": 1, "r²SCAN": 31}, "largest_force_ev_per_angstrom": 0.036, "relaxed_positions_of_atoms_that_moved_over_0.15_angstrom": {"Al3": [4.76, 9.97, 4.28], "Al4": [9.39, 10.97, 9.63], "Al6": [0.18, 10.16, 1.67], "Al12": [8.71, 1.57, 0.71], "Al15": [6.01, 0.91, 2.07], "Al17": [4.17, 3.12, 1.36], "Al24": [6.16, 0.65, 5.13], "Al26": [3.05, 8.56, 6.8], "Hf33": [1.19, 2.68, 2.18], "Hf36": [5.67, 2.67, 7.32], "O46": [4.91, 4.82, 1.08], "O49": [10.62, 11.46, 10.95], "O50": [6.37, 10.71, 1.36], "O56": [6.88, 1.17, 6.72], "O59": [10.02, 1.63, 1.88], "O62": [3.59, 8.82, 5.13], "O65": [4.89, 3.42, 3.09], "O66": [10.53, 11.42, 5.84], "O67": [7.79, 8.41, 4.29], "O68": [5.7, 10.32, 5.82], "O72": [7.86, 0.55, 4.55], "O77": [2.18, 0.02, 4.73], "O82": [1.01, 10.33, 3.19], "O83": [5.35, 8.46, 3.4], "O86": [9.16, 9.82, 2.23], "O90": [7.55, 1.74, 2.07], "O91": [5.07, 1.72, 0.79], "O94": [1.82, 0.74, 1.21], "O95": [3.8, 10.2, 2.7], "O96": [7.97, 0.43, 10.65], "O105": [5.4, 0.3, 3.55], "O106": [4.98, 2.11, 5.41], "O108": [3.08, 1.82, 3.0], "As112": [3.63, 2.95, 4.33]}}, {"charge": "−1", "unpaired_electrons": 1, "carriers": "on or beside the defect", "lowest_of_the_charges_tried_at_fermi_levels": "above 4.14 eV", "formation_energy_in_r2scan_ev": 8.34, "correction_included_in_hse06_ev": -0.02, "bonds_of_the_added_As": "O at 1.85, O at 1.85 Å", "atoms_with_most_spin": [{"atom": "As112", "spin": 0.7}], "unpaired_electrons_tried_in_either_method": [1], "starts": {"HSE06": 1, "r²SCAN": 27}, "largest_force_ev_per_angstrom": 0.027, "relaxed_positions_of_atoms_that_moved_over_0.15_angstrom": {"Al2": [2.53, 11.3, 2.96], "Al3": [4.75, 10.01, 4.32], "Al11": [4.77, 6.17, 10.71], "Al15": [6.08, 0.89, 2.12], "Al17": [3.96, 2.87, 1.55], "Al23": [3.44, 7.47, 4.07], "Al24": [6.17, 0.67, 5.19], "Hf33": [1.16, 2.83, 2.31], "Hf35": [5.74, 0.61, 10.04], "Hf36": [5.71, 2.7, 7.43], "O46": [4.8, 4.76, 1.14], "O50": [6.39, 10.66, 1.46], "O56": [6.87, 1.16, 6.78], "O60": [4.58, 6.11, 4.08], "O62": [3.58, 8.86, 5.16], "O63": [6.08, 6.58, 9.62], "O65": [4.82, 3.34, 3.18], "O66": [10.58, 11.52, 5.83], "O67": [7.79, 8.35, 4.17], "O68": [5.71, 10.33, 5.84], "O72": [7.87, 0.53, 4.59], "O77": [2.24, 0.04, 4.69], "O83": [5.32, 8.45, 3.46], "O87": [1.77, 1.94, 6.89], "O90": [7.68, 1.62, 2.07], "O91": [5.1, 1.68, 0.84], "O94": [1.72, 0.0, 1.0], "O95": [3.85, 10.19, 2.73], "O103": [7.4, 3.88, 7.23], "O104": [2.46, 3.3, 0.66], "O105": [5.39, 0.37, 3.61], "O106": [5.04, 2.17, 5.55], "O108": [2.87, 1.71, 2.55], "O110": [6.63, 2.32, 9.21], "As112": [3.74, 3.13, 4.67]}}]}